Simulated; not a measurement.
{"formula": "ScRh2Si", "space_group": "I4/mmm", "property": "electric field gradients and quadrupole couplings", "method": {"name": "r²SCAN", "program": "dft", "known_error": "In our tests on 74 crystals, 83 quadrupole couplings of various elements lay typically 10% from the measured ones, and within 25% four times in five, though small ones can be far off."}, "notes": ["The gradients are for atoms at rest. Vzz is the tensor's principal value of largest size. A coupling is the size of eQVzz/h, for the isotope's tabulated quadrupole moment Q (Stone, IAEA, INDC(NDS)-0833, 2021)."], "caution": "Some of these results are doubtful; see the notes after them.", "values": {"sites": {"Sc": {"Vzz_1e21_V_per_m2": -0.29, "asymmetry": 0.0, "Vzz_axis": "along c", "isotope": "45Sc", "quadrupole_coupling_size_MHz": 1.54, "highest_NQR_line_MHz": 0.33}, "Rh": {"Vzz_1e21_V_per_m2": 1.75, "asymmetry": 0.0}, "Si": {"Vzz_1e21_V_per_m2": -0.22, "asymmetry": 0.0}}}, "structure": {"cell": {"a": 4.148, "c": 6.659}, "sites": [["Sc", "2a", 0, 0, 0], ["Rh", "4d", 0, 0.5, 0.25], ["Si", "2b", 0, 0, 0.5]], "relaxed_in": "r²SCAN", "starting_structure": "a calculated one from the Alexandria database"}, "ground_state": {"method": "r²SCAN", "program": "dft", "energy_above_hull_meV_per_atom": 69, "magnetic_order": "none"}, "notes_on_the_results": {"notes": ["At Rh and Si, a coarser mesh of k-points may change the gradient by up to a quarter, or by 0.04 × 10²¹ V/m² where it is small.", "The remaining notes are on the crystal's structure and ground state.", "Another structure of this formula, one from OQMD in space group Cmcm, lies 27 meV per atom below the crystal."]}, "run_times": {"this_property": ["r²SCAN single point with electric field gradients (4 atoms, 18,000 k-points): 13 s on 16 vCPUs (Intel Xeon).", "r²SCAN single point with electric field gradients (4 atoms, 20×20×20 k-mesh): 41 s on 4 vCPUs (Intel Xeon).", "Together these used 6.2 vCPU-minutes."]}}